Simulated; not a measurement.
{"formula": "La2Si3O9", "space_group": "C2/m", "property": "band gap", "method": {"name": "HSE06, without phonons or spin–orbit coupling, but for the values that name the coupling", "program": "dft"}, "notes": ["Coordinates of k are in the reciprocal axes of the conventional cell."], "caution": "The crystal's structure or ground state is in some doubt; see the notes after the results.", "structure": {"cell": {"a": 16.621, "b": 5.489, "c": 7.393, "beta": 111.34}, "sites": [["La", "4i", 0.1135, 0, 0.7141], ["La", "4i", 0.2102, 0, 0.3296], ["Si", "4g", 0, 0.2367, 0], ["Si", "4i", 0.3314, 0, 0.9566], ["Si", "4i", 0.4316, 0, 0.5732], ["O", "4h", 0, 0.2976, 0.5], ["O", "4i", 0.0222, 0, 0.1703], ["O", "4i", 0.2635, 0, 0.7375], ["O", "4i", 0.2877, 0, 0.1155], ["O", "4i", 0.4761, 0, 0.8238], ["O", "8j", 0.1083, 0.2541, 0.0134], ["O", "8j", 0.1436, 0.2792, 0.4876]], "relaxed_in": "r²SCAN", "starting_structure": "a calculated one from the Materials Project"}, "values": {"band_gap_eV": 6.39, "gap_type": "direct", "valence_top_at": "zone-boundary point k = (1, 0, 0)", "conduction_bottom_at": "zone-boundary point k = (1, 0, 0)", "least_direct_gap_eV": 6.39, "band_gap_with_spin_orbit_eV": 6.38}, "ground_state": {"method": "r²SCAN", "program": "dft", "energy_above_hull_meV_per_atom": 72, "band_gap_eV": 5.13, "magnetic_order": "none"}, "notes_on_the_results": {"notes": ["The gap with spin–orbit coupling is HSE06's, less the 0.01 eV that the coupling takes from the gap in r²SCAN on this structure.", "The remaining notes are on the crystal's structure and ground state.", "The crystal's relaxation began in space group P-1 with 28 atoms in the primitive cell, and ended within 0.03 Å of the higher symmetry of space group C2/m.", "Another structure of this formula, one from the Materials Project in space group P6_3/m, lies 29 meV per atom below the crystal."], "on_the_method": {"known_error": "In our tests on 19 crystals other than halides to which it gave over 6 eV, HSE06 missed the measured gap, mostly an edge of absorption, by 0.65 eV on average, and was usually too narrow."}}, "run_times": {"this_property": ["HSE06 single point with band energies (28 atoms, 16 k-points, bands at 4 k-points): 19 s on 16 vCPUs (AMD EPYC).", "r²SCAN+SOC single point with band energies (28 atoms, 36 k-points, with a search for the band edges over many further k-points): 26 s on 16 vCPUs (AMD EPYC).", "Together these used 12 vCPU-minutes.", "Of these, the runs added for a study of the band edges with spin–orbit coupling (methods run: r²SCAN+SOC) used 6.9 vCPU-minutes.", "A calculation may also rest on runs that weren't added for it."]}}